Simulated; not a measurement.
{"formula": "SrAg6Sb2", "space_group": "P4/mmm", "property": "Bader charges", "method": {"name": "r²SCAN, with Bader's analysis of the density", "program": "our DFT code", "known_error": "In our tests on over 100 crystals, our DFT code's and VASP's mean charges of an element differed by 0.01 e in the median, and by about 0.3 e at most, in perchlorates, where our DFT code's match a calculation with all the electrons."}, "notes": ["Sites are numbered by element in the order of the structure's list, and are given only where an element's atoms differ by 0.05 e or more.", "A Bader charge is not an oxidation state: in a salt it's usually smaller, and in an alloy it also counts how the atoms share the space.", "Our own script averages the atoms' charges, and gives any maximum of the density on a bond between two like atoms of a non-metal or metalloid to those atoms.", "Electrons between the atoms, as in an electride, count as an atom's unless the density has a maximum there.", "The values leave out spin–orbit coupling."], "values": {"mean_charges_e": {"Sr": 1.46, "Ag": -0.05, "Sb": -0.59}, "charges_of_unlike_sites_e": {"Ag1": -0.02, "Ag2": -0.01, "Ag3": -0.06}, "mean_basin_volumes_Å3": {"Sr": 21.3, "Ag": 19.4, "Sb": 32.9}}, "structure": {"cell": {"a": 4.54, "c": 9.862}, "sites": [["Sr", "1a", 0, 0, 0], ["Ag", "1b", 0, 0, 0.5], ["Ag", "1d", 0.5, 0.5, 0.5], ["Ag", "4i", 0, 0.5, 0.3253], ["Sb", "2h", 0.5, 0.5, 0.1583]], "relaxed_in": "r²SCAN", "starting_structure": "a calculated one from the Alexandria database"}, "ground_state": {"method": "r²SCAN", "program": "our DFT code", "energy_above_hull_meV_per_atom": 57, "magnetic_order": "none"}, "run_times": {"this_property": ["Our DFT code, r²SCAN single point with Bader charges (9 atoms, 432 k-points): 23 s on 4 vCPUs (AMD EPYC)."]}}